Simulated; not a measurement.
{"formula": "Sr3Lu2O6", "space_group": "I4/mmm", "property": "quasiparticle band gap", "method": {"name": "G₀W₀ from r²SCAN with the DFT code's correction for the incomplete basis and the self-energy's off-diagonal terms, without phonons or spin–orbit coupling, but for the values that name the coupling", "program": "The DFT code, with the basis correction and the off-diagonal terms from", "known_error": "In our tests on 3 compounds of Lu, G₀W₀ from r²SCAN with the basis correction and the self-energy's diagonal alone was 0.5 eV (8%) wider than the one measured band gap, of 5.79 eV. It lay from 0 to 0.12 eV below the 2 measured optical gaps, which excitons can lower, and differed from them by 4% in the median. Spin–orbit coupling was included in 2 of those tests. This record also has the off-diagonal terms, which usually narrow the gaps of Lu's oxides. With them and with spin–orbit coupling, in one compound of Lu, G₀W₀ from r²SCAN was 0.1 eV (1%) wider than the one measured band gap, of 5.79 eV."}, "notes": ["The quasiparticles' weights and the gaps between the same states are interpolated between the mesh's points, where other states can leak into them, and so are only rough.", "For the gap with spin–orbit coupling, each band edge is moved as the coupling moves it in r²SCAN.", "r²SCAN puts lutetium's filled 4f level too high, so the change that the coupling makes there may be far too large.", "Excitons absorb light below this gap: by some tens of meV in a covalent semiconductor, by up to several tenths of an eV in an oxide, and by 1 to 4 eV where molecular ions or separate groups, such as NO₂⁻ or VO₄³⁻, hold them.", "Coordinates of k are in the reciprocal axes of the conventional cell."], "values": {"band_gap_eV": 4.81, "gap_type": "indirect", "valence_top_at": "zone-boundary point k = (0.5, 0.5, 0.5)", "conduction_bottom_at": "Γ", "least_direct_gap_eV": 5.06, "least_direct_gap_at": "Γ", "numerical_error_eV": 0.29, "quasiparticle_weight_at_valence_top": 0.77, "quasiparticle_weight_at_conduction_bottom": 0.84, "gap_between_the_same_states_in_r²SCAN_eV": 3.38, "gap_between_the_same_states_with_bare_exchange_eV": 11.9, "band_gap_with_spin_orbit_eV": 4.79, "gap_type_with_spin_orbit": "indirect, but nearly direct", "valence_top_with_spin_orbit_at": "zone-boundary point k = (0, 0, 1)", "least_direct_gap_with_spin_orbit_eV": 4.81}, "structure": {"cell": {"a": 4.215, "c": 20.238}, "sites": [["Sr", "2a", 0, 0, 0], ["Sr", "4e", 0, 0, 0.1819], ["Lu", "4e", 0, 0, 0.3996], ["O", "4e", 0, 0, 0.2982], ["O", "8g", 0, 0.5, 0.0806]], "relaxed_in": "r²SCAN", "starting_structure": "a guess, made by putting other elements into a structure that a learned potential had relaxed, and scaling its cell"}, "ground_state": {"method": "r²SCAN", "program": "dft", "energy_above_hull_meV_per_atom": 125, "band_gap_eV": 3.13, "magnetic_order": "none"}, "notes_on_the_results": {"notes": ["In r²SCAN the valence-band top lies elsewhere, at the zone-boundary point k = (0, 0, 1). G₀W₀ puts the band there 0.22 eV below its own top.", "On 72 k-points, with the screening and the empty bands cut off at 100 eV, G₀W₀'s gap is an unconverged 4.10 eV between the two states that form the edges with the basis correction, but before the bands mix. Extrapolating the mesh, from 36 and 72 points, changes that by −0.01 eV. The DFT code's own correction for the incomplete basis, taken from two further runs on that finer mesh, one without it and one with it and with the program's own choice of bands and screening cutoff, changes it by +0.67 eV. The self-energy's off-diagonal terms, which let the bands mix, are from one more run on that mesh, and change the gap by +0.05 eV. An edge lies between the mesh's points, where the correction is interpolated. The numerical error is about ±0.29 eV, mostly from the basis. The basis's share of that error isn't measured for this crystal, but is taken as 40% of the correction, and at least 0.25 eV. That of the mixing isn't estimated, and is left out.", "Where r²SCAN mixes Lu's filled 4f levels into the valence top, the off-diagonal terms can undo part of that and raise the top, though no second code has checked by how much.", "The weights Z, the gaps between the same states and any remark on the bands' order are for the states before they mix.", "The compact f levels of Lu converge very slowly with the basis in GW, so where they form a band edge, the gap rests on the DFT code's correction for that basis, and may be off by a few tenths of an eV. Its accuracy isn't established for Lu, where the error may be larger.", "The quasiparticle equation is linearised, but for the off-diagonal terms' effect, which is the difference between its roots with and without them. The weights Z are from the runs without the basis correction.", "The DFT code gives the quasiparticle levels and their correction for the basis, and our own scripts extrapolate them in k-points and interpolate them onto a denser mesh of k-points."]}, "run_times": {"this_property": ["G₀W₀@r²SCAN quasiparticle energies with their ground state (11 atoms, 36 k-points, 466 bands, 100 eV screening cutoff): 54 s on 4 vCPUs (AMD EPYC).", "G₀W₀@r²SCAN quasiparticle energies with their ground state (11 atoms, 72 k-points, 466 bands, 100 eV screening cutoff): 19 s on 16 vCPUs (AMD EPYC).", "r²SCAN single point with band energies (11 atoms, 64 k-points, bands at 11 k-points): 8 s on 4 vCPUs (AMD EPYC).", "G₀W₀@r²SCAN quasiparticle energies without the basis correction, with their ground state (11 atoms, 72 k-points, 466 bands, 100 eV screening cutoff): 2.9 min on 4 vCPUs (Intel Xeon).", "G₀W₀@r²SCAN quasiparticle energies with the basis correction, with their ground state (11 atoms, 72 k-points, 322 bands, 100 eV screening cutoff): 4.4 min on 4 vCPUs (Intel Xeon).", "G₀W₀@r²SCAN quasiparticle energies with the basis correction and off-diagonal terms, with their ground state (11 atoms, 72 k-points, 322 bands, 100 eV screening cutoff): 3.0 min on 4 vCPUs (Intel Xeon).", "r²SCAN+SOC single point with band energies (11 atoms, 64 k-points, with a search for the band edges over many further k-points): 13 s on 16 vCPUs (AMD EPYC).", "Together these used 54 vCPU-minutes."]}}